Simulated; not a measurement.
{"formula": "Sn3Te2S", "space_group": "Immm", "property": "phonon spectrum", "method": {"name": "harmonic phonons by finite displacements in r²SCAN+rVV10", "program": "Our DFT code for the forces and phonopy 4.13 for the interpolation, with our own scripts for the force constants and sums", "known_error": "In our tests of r²SCAN, 11 of 136 crystals with a measured structure had an imaginary mode, and in 7 crystals whose lowest mode was at 20i to 73i cm⁻¹, VASP's lay within 9 cm⁻¹ of it."}, "notes": ["The force constants are from frozen waves at 5 distinct wavevectors, on a superlattice that is at least 8 Å across.", "The electrons are smeared by 0.15 eV, which weakens any anomaly that comes from the Fermi surface.", "The zone's boundary is listed only where a wave doubles the cell.", "In a metal an imaginary mode can depend on the functional: in our test on a compound without moments, one of about 70i cm⁻¹ in r²SCAN was a real 75 in PBEsol.", "The k-points can move a metal's low modes far: in our tests a denser mesh raised one by half in one metal, and made a large imaginary one real in another.", "The dispersion's lines are in the reciprocal axes of the conventional cell, and run from Γ up to the wave that doubles the primitive cell. A point with * is interpolated, which is least sure for the lowest branches, and can make a real mode imaginary. On a superlattice under 10 Å across, a low mode with * can be off by half or more, as one was in our test of HfVGe.", "A negative frequency is an imaginary one.", "Wavevectors q are in the reciprocal axes of the conventional cell.", "The values leave out spin–orbit coupling.", "The remaining notes are on the crystal's structure and ground state.", "The ground state's two gaps alone don't show whether spin–orbit coupling has inverted the bands."], "caution": "Some of these results are doubtful; see the notes after them.", "values": {"has_imaginary_modes": true, "most_imaginary_frequency_cm-1": -117, "most_imaginary_at": "Γ", "highest_frequency_cm-1": 186, "optical_frequencies_at_gamma_cm-1": [-117, -59, -37, 47, 53, 56, 78, 83, 90, 98, 99, 104, 118, 127, 156], "frequencies_at_zone_boundary_cm-1": {"q = (1/2, 0, 1/2)": [-112, 18, 30, 44, 46, 52, 53, 66, 68, 76, 87, 89, 94, 107, 107, 114, 129, 150], "q = (0, 0, 1)": [-112, -26, 26, 31, 33, 44, 54, 57, 67, 77, 81, 87, 96, 98, 99, 128, 146, 185], "q = (1/2, 1/2, 0)": [5, 46, 53, 57, 66, 74, 77, 83, 89, 93, 107, 109, 112, 113, 132, 134, 134, 142], "q = (0, 1/2, 1/2)": [18, 35, 39, 51, 55, 69, 82, 86, 88, 94, 99, 106, 113, 122, 137, 139, 142, 176]}, "dispersion_cm-1": {"(ζ, 0, 0)": {"ζ = 0": [-117, -59, -37, 0, 0, 0, 47, 53, 56, 78, 83, 90, 98, 99, 104, 118, 127, 156], "ζ = 1/4*": [-115, 26, 36, 47, 50, 63, 66, 69, 74, 80, 83, 83, 85, 95, 99, 101, 117, 138], "ζ = 1/2*": [-112, 45, 45, 49, 50, 54, 61, 64, 66, 78, 87, 89, 92, 94, 94, 114, 141, 144], "ζ = 3/4*": [-111, 37, 41, 45, 47, 59, 72, 72, 73, 76, 85, 91, 94, 98, 99, 109, 136, 162], "ζ = 1": [-112, -26, 26, 31, 33, 44, 54, 57, 67, 77, 81, 87, 96, 98, 99, 128, 146, 185]}, "(0, ζ, 0)": {"ζ = 0": [-117, -59, -37, 0, 0, 0, 47, 53, 56, 78, 83, 90, 98, 99, 104, 118, 127, 156], "ζ = 1/4*": [-67, -34, 27, 28, 47, 52, 61, 71, 81, 83, 84, 100, 102, 103, 114, 130, 133, 165], "ζ = 1/2*": [19, 26, 43, 46, 54, 76, 76, 81, 82, 97, 102, 109, 113, 120, 123, 139, 152, 182], "ζ = 3/4*": [-65, 11, 42, 45, 56, 59, 65, 73, 73, 84, 94, 99, 101, 109, 113, 135, 144, 186], "ζ = 1": [-112, -26, 26, 31, 33, 44, 54, 57, 67, 77, 81, 87, 96, 98, 99, 128, 146, 185]}, "(0, 0, ζ)": {"ζ = 0": [-117, -59, -37, 0, 0, 0, 47, 53, 56, 78, 83, 90, 98, 99, 104, 118, 127, 156], "ζ = 1/4*": [-116, -47, 10, 20, 23, 32, 47, 48, 62, 77, 77, 83, 90, 100, 110, 115, 132, 159], "ζ = 1/2*": [-114, -22, 18, 40, 43, 45, 55, 56, 70, 71, 79, 81, 83, 97, 100, 117, 139, 169], "ζ = 3/4*": [-113, -20, 26, 37, 40, 42, 59, 62, 67, 71, 75, 85, 88, 100, 107, 119, 144, 181], "ζ = 1": [-112, -26, 26, 31, 33, 44, 54, 57, 67, 77, 81, 87, 96, 98, 99, 128, 146, 185]}}, "density_of_states": {"bin_width_cm-1": 10, "percent_of_modes": [0, 0, 1, 3, 9, 8, 9, 8, 11, 11, 10, 7, 5, 4, 3, 1, 1, 1, 0], "percent_imaginary": 5.8}, "mean_frequency_cm-1": null, "zero_point_energy_meV_per_atom": null, "vibrational_entropy_J_per_K_mol_atoms": null, "isochoric_heat_capacity_J_per_K_mol_atoms": null}, "structure": {"cell": {"a": 4.342, "b": 6.194, "c": 13.003}, "sites": [["Sn", "2a", 0, 0, 0], ["Sn", "4i", 0, 0, 0.3506], ["Te", "4j", 0.5, 0, 0.1737], ["S", "2d", 0.5, 0, 0.5]], "relaxed_in": "r²SCAN+rVV10", "starting_structure": "a calculated one from the Alexandria database"}, "ground_state": {"method": "r²SCAN+rVV10", "program": "our DFT code", "energy_above_hull_meV_per_atom": 71, "magnetic_order": "none"}, "notes_on_the_results": {"notes": ["The imaginary modes weren't calculated again with more k-points, although too few can make one where the bands are steep.", "There are imaginary modes at 3 of the 5 wavevectors that were calculated. The lowest calculated mode is 117i cm⁻¹ at Γ. It has 62% of its kinetic energy on S and 36% on Sn, and moves the atoms mostly along b. S moves furthest. So the crystal, as calculated, would distort at 0 K, unless zero-point motion prevents it. Heat can make such a structure stable, which harmonic phonons can't show.", "The sums over the modes don't count as values, since they need every mode to be real. With every imaginary mode, which is 5.8% of all, taken as a real one of the same size, the sums over the zone give a mean frequency of 86 cm⁻¹, a zero-point energy of 16.1 meV per atom, and at 298 K an entropy of 49.2 and a heat capacity of 24.5 J/(K·mol of atoms).", "It's calculated as a metal, without LO–TO splitting, so if the real crystal has a gap, the top of each band of modes may be too low.", "The remaining notes are on the crystal's structure and ground state.", "The ground state's bands, in r²SCAN+rVV10, touch or overlap only slightly, and that functional can close a real gap."]}, "run_times": {"this_property": ["Our DFT code, r²SCAN+rVV10 single point (6 atoms, 512 k-points): 16 s on 4 vCPUs (AMD EPYC).", "Our DFT code, r²SCAN+rVV10 single point, 31 runs: from 10 s (6 atoms, 512 k-points) to 45 s (12 atoms, 256 k-points) on 16 vCPUs (AMD EPYC), summing to 13 min.", "phonopy, phonon spectrum and thermal properties from given force constants (6 atoms): 2 s on 4 vCPUs (AMD EPYC).", "phonopy, phonon density of states from given force constants (6 atoms): 2 s on 4 vCPUs (AMD EPYC).", "phonopy, phonon dispersion from given force constants (6 atoms): 2 s on 4 vCPUs (AMD EPYC).", "Together these used 3.5 vCPU-hours."]}}